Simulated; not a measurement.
{"formula": "Cs2RbIrCl6", "space_group": "Fm-3m", "property": "lattice thermal conductivity", "of": {"temperature_K": 300}, "method": {"name": "the phonons' Boltzmann equation with three-phonon, four-phonon and isotope scattering, and wave-like tunnelling between branches, on forces from r²SCAN+rVV10", "program": "The DFT code, phono3py 4.13 and FourPhonon 1.3, with our own scripts for the force constants", "known_error": "In our tests near 300 K, some in PBEsol, crystals that were too anharmonic for this method or had imaginary modes came out at 0.3 to 4 times the measured value."}, "notes": ["The crystal is taken as perfectly ordered, and any mixing of its elements on one kind of site, as in a solid solution, would usually lower the conductivity, and greatly if their masses differ widely.", "Wavevectors q are in the reciprocal axes of the conventional cell.", "The values leave out spin–orbit coupling.", "The remaining notes are on the crystal's structure and ground state.", "In our tests on compounds of Rh, Ir, Pd, Pt or Au with oxygen or a halogen, the gap in r²SCAN+rVV10 was typically 30 to 50% narrower than HSE06's, which may itself be too wide.", "With spin–orbit coupling a gap in r²SCAN+rVV10 is usually too narrow, so it needn't be nearer the real one than the gap without."], "caution": "Some of these results are doubtful; see the notes after them.", "values": {"conductivity_W_per_m_K": null}, "structure": {"cell": {"a": 10.725}, "sites": [["Cs", "8c", 0.25, 0.25, 0.25], ["Rb", "4a", 0, 0, 0], ["Ir", "4b", 0.5, 0.5, 0.5], ["Cl", "24e", 0.2812, 0, 0]], "relaxed_in": "r²SCAN+rVV10", "starting_structure": "a calculated one from the Alexandria database"}, "ground_state": {"method": "r²SCAN+rVV10", "program": "dft", "energy_above_hull_meV_per_atom": 8, "magnetic_order": "none"}, "notes_on_the_results": {"notes": ["The conductivity isn't settled, since at 300 K the calculated widths of its phonons are on average 48.7% of their frequencies, counting none as over 100%, and we trust this perturbation theory only up to 8%. Without four-phonon scattering, whose calculated rates are unsure once they are so high, the mean width would be 16.3%. The fitted force constants give no imaginary phonon.", "The solution itself came to 0.29 W/(m K), as a mean over directions. That and the figures below may be far off, and count as no values. In our tests, crystals that were too anharmonic mostly came out at 0.4 to 0.9 times their measured conductivities, but CuI at 4 times. The force constants were fitted to the forces in 52 randomly displaced supercells, with Born charges found by perturbation theory with r²SCAN.", "The heat capacity is 1.27 MJ/(m³ K). In displacements as large as classical thermal motion's, the cubic forces are 22% of the harmonic ones. The strongest bonds set that figure, which says little of a loosely held atom. Over all the modes, most of which carry little heat, the phonons' widths are on average 48.7% of their frequencies, and would be 16.3% without four-phonon scattering. Four-phonon collisions make 60% of the scattering of those that carry the heat.", "Half of the heat is carried by phonons below 39 cm⁻¹, and nine tenths below 107, in a spectrum that reaches 351 and whose widest gap runs from 178 to 314. Half is carried by free paths of over 0.38 nm, in modes that hold 3.2% of the heat capacity. Half is carried by phonons that are faster than 1.2 km/s, and half by those that live longer than 0.55 ps. These medians follow whichever modes still carry the heat, so more scattering can raise them.", "By frequency, in steps of 20 cm⁻¹ from zero, the shares of the heat are 29, 22, 16, 8, 0, 20 and 0%, with 5% above 140. By branch, counted from the lowest at each wavevector, the first 6 carry 18, 9, 4, 2, 4 and 15%, and the other 24 together 49%.", "These are the 8 modes with the largest shares of the heat on this mesh of 729 wavevectors, each with its number of equivalent wavevectors, its frequency, speed and lifetime, and their joint share: branch 6 at q = (1/3, 1/9, 1/9), ×24, 34 cm⁻¹, 2.1 km/s, 0.94 ps, 8.7%; branch 1 at q = (1/3, 1/9, 1/9), ×24, 16 cm⁻¹, 1.8 km/s, 0.84 ps, 5.8%; branch 2 at q = (1/9, 1/9, 1/9), ×8, 13 cm⁻¹, 2.0 km/s, 1.4 ps, 5.5%; branch 1 at q = (1/9, 1/9, 1/9), ×8, 13 cm⁻¹, 2.0 km/s, 1.4 ps, 5.5%; branch 3 at q = (1/9, 1/9, 1/9), ×8, 16 cm⁻¹, 2.6 km/s, 0.55 ps, 3.8%; branch 1 at q = (2/9, 2/9, 0), ×12, 11 cm⁻¹, 1.1 km/s, 1.6 ps, 2.4%; branch 2 at q = (2/9, 0, 0), ×6, 7 cm⁻¹, 1.1 km/s, 2.6 ps, 2.1%; branch 1 at q = (2/9, 0, 0), ×6, 7 cm⁻¹, 1.1 km/s, 2.6 ps, 2.1%. The modes nearest Γ also stand for the longer waves that the mesh misses, so their shares, and those of the lowest frequencies, depend on the mesh. The four-phonon rates are sampled at random, so the lifetime and share of a mode that is scattered mostly that way can be far off.", "It would be 50% higher without four-phonon scattering, the same with one isotope of each element, and the same by relaxation times. Tunnelling between modes gives 91% of it, or 0.27 W/(m K), which is left out of the shares of the heat above. In grains of 100 nm, whose walls scatter every phonon, it is 0.29 W/(m K), or 100% as much. That includes 0.27 W/(m K) of tunnelling, which was calculated again with the walls' scattering added to the modes' widths. Of the heat in those grains, tunnelling aside, half is carried below 39 cm⁻¹ and nine tenths below 107, and the lowest three branches carry 30%. Tunnelling isn't calculated again for the mean values without four-phonon scattering and with one isotope of each element, but is held at 0.27 W/(m K).", "By the fitted force constants, the lowest optical mode at Γ is 17 cm⁻¹, with 100% of its kinetic energy on Cl; and the lowest mode of the waves that double the cell, at X, is 22 cm⁻¹, moving the atoms mostly across the wavevector, with 100% of its kinetic energy on Cl. Under 40 cm⁻¹ the fit can be off by tens of cm⁻¹, and can hide a weak instability. A mode can be low because its atoms are heavy, so these shares needn't show which atom is held most loosely.", "At 300 K its phonons are strongly damped. Heat then also shifts their frequencies, which is left out, and can change the value by a third or more.", "A separate calculation of its harmonic spectrum, by frozen waves, found no imaginary mode at its own wavevectors."]}, "run_times": {"this_property": ["Drawing of randomly displaced supercells: 1 s on 4 vCPUs (Intel Xeon).", "r²SCAN+rVV10 single point, 38 runs: from 13 s (40 atoms, 2 k-points) to 35 s (50 atoms, 2 k-points) on 4 vCPUs (Intel Xeon), summing to 14 min.", "r²SCAN+rVV10 single point, 18 runs: from 7 s (30 atoms, 9 k-points) to 32 s (50 atoms, 2×2×2 k-mesh) on 16 vCPUs (Intel Xeon), summing to 4.0 min.", "r²SCAN DFPT permittivity and Born charges with their ground state (10 atoms, 4×4×4 k-mesh, further k-points of its own for the field's response): 15 s on 16 vCPUs (Intel Xeon).", "phono3py and FourPhonon, phonon Boltzmann transport with three-phonon scattering and randomly sampled four-phonon processes, after a fit of force constants to given forces (10 atoms, 729 three-phonon q-points): 49 s on 16 vCPUs (AMD EPYC).", "Together these used 2.3 vCPU-hours."]}}